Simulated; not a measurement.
{"formula": "Mg4IrAu3", "space_group": "P4/mmm", "property": "plasma frequency and Fermi velocity", "method": {"name": "r²SCAN", "program": "The DFT code and BoltzTraP2 26.3.1", "known_error": "In our tests on 28 metals, its plasma frequencies missed the measured ones by 13% in the median and were mostly too high, most of all in the magnets Fe and FeSn, at 1.7 and 2.6 times the measured."}, "notes": ["BoltzTraP2 interpolated the bands from 2436 irreducible k-points. The sums over the Fermi surface are at 300 K, without spin–orbit coupling. The plasma frequency is Drude's, unscreened. All electrons are taken to have one mean free path λ, which isn't calculated. Correlations that make electrons heavier are left out."], "structure": {"cell": {"a": 3.209, "c": 12.993}, "sites": [["Mg", "2g", 0, 0, 0.1112], ["Mg", "2g", 0, 0, 0.37], ["Ir", "1c", 0.5, 0.5, 0], ["Au", "1d", 0.5, 0.5, 0.5], ["Au", "2h", 0.5, 0.5, 0.2401]], "relaxed_in": "r²SCAN", "starting_structure": "a calculated one from the Alexandria database"}, "values": {"plasma_frequency_eV": 6.41, "rms_fermi_velocity_1e5_m_per_s": 10.3, "resistivity_times_mean_free_path_1e-16_ohm_m2": 12.9, "lowest_plasma_frequency_eV": 6.23, "highest_plasma_frequency_eV": 6.5, "resistivity_times_mean_free_path_along_best_axis_1e-16_ohm_m2": 12.6, "resistivity_times_mean_free_path_along_worst_axis_1e-16_ohm_m2": 13.6}, "ground_state": {"method": "r²SCAN", "program": "dft", "energy_above_hull_meV_per_atom": 6, "magnetic_order": "none"}, "notes_on_the_results": {"notes": ["The plasma frequency is 6.50 eV in the ab plane and 6.23 along c, with a root mean square of 6.41. On their own k-mesh, these sums have 0.25 states per eV and atom at the Fermi level.", "The resistivity times λ is 12.6 × 10⁻¹⁶ Ω m² in the ab plane and 13.6 along c, with a harmonic mean of 12.9."]}, "run_times": {"this_property": ["r²SCAN single point with band energies, 2 runs (8 atoms, 324 k-points): 13 s (bands at 72 k-points) and 14 s (bands at 162 k-points) on 4 vCPUs (AMD EPYC).", "r²SCAN single point with band energies, 8 runs (8 atoms, 324 k-points): from 7 s (bands at 320 k-points) to 18 s (bands at 1,218 k-points) on 16 vCPUs (AMD EPYC), summing to 92 s.", "BoltzTraP2, band interpolation and Boltzmann transport, 5 runs (8 atoms): from 13 s (7 bands, 72 irreducible k-points) to 51 s (9 bands, 2,436 irreducible k-points) on 4 vCPUs (AMD EPYC), summing to 1.8 min.", "Together these used 34 vCPU-minutes."]}}